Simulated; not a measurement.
{"formula": "ZnTe", "space_group": "F-43m", "property": "the optical frequencies, with the atoms that move in each", "method": {"name": "lattice dynamics at Γ, starting from the crystal as relaxed in HSE06+D3", "program": "our DFT code", "run_in": "HSE06+D3", "as_run": ["Our DFT code calculated the vibrations at Γ by perturbation theory in HSE06+D3, for the relaxed crystal."], "in_general": "The harmonic frequencies at the zone centre of the primitive cell are calculated in the ground state's own method and magnetic order, for a metal or an insulator. They leave out the longitudinal shift, anharmonicity and the rest of the zone, so they can't show that a crystal is stable. Against 15 or more crystals' measurements, r²SCAN's and HSE06's highest frequency was typically 2 or 3% off, more if soft. Our DFT code gives the force constants, or VASP the forces on displaced atoms, from which our own scripts take them. The scripts impose the crystal's symmetry and the acoustic sum rule, and find the modes."}, "notes": ["Our DFT code calculated the vibrations at Γ by perturbation theory in HSE06+D3, for the relaxed crystal."], "values": {"lowest_optical_vibration_at_Γ_in_cm⁻¹": 190, "highest_vibration_at_Γ_without_the_longitudinal_shift_in_cm⁻¹": 190}, "structure": {"cell": {"a": 6.044}, "sites": [["Zn", "4a", 0, 0, 0], ["Te", "4c", 0.25, 0.25, 0.25]], "relaxed_in": "HSE06+D3", "starting_structure": "a measured one from the Crystallography Open Database"}, "notes_on_the_results": {"notes": ["Optical vibrations at Γ in cm⁻¹: 190 (×3). Its kinetic energy is 66% Zn and 34% Te. In a polar crystal these are the transverse frequencies.", "Each element's frequency in cm⁻¹, if one of its atoms moved in every primitive cell, all in step, with the other atoms held, as a root mean square over sites and directions: Zn 154 and Te 111. The root mean square of all the frequencies at Γ, with the three acoustic ones as zero, is 134 cm⁻¹."]}, "run_times": {"this_calculation": ["Our DFT code, HSE06+D3 DFPT Γ-point phonons with their ground state (2 atoms, 7×7×7 k-mesh): 49 s on 16 vCPUs (Intel Xeon)."]}}